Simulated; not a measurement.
{"film": "amorphous InGaZnO₄ of low density (5.53 g/cm³)", "defect": "one N in place of an O", "series": "N atoms in place of O in amorphous InGaZnO₄ of low density (5.53 g/cm³), from site to site", "method": "Plane-wave PAW DFT in our DFT code, at the one k-point (¼, ¼, ¼) and at the film's own fixed lattice. r²SCAN found the structures, with the middle of a smooth cutoff at 330 eV in the searches and then at 540 eV. HSE06, DD-PBE0 and HISS are single points at those structures, at 510 eV. DD-PBE0 has 1/ε∞ = 0.292 of exact exchange, by the film's calculated ε∞, and HISS is a double range-separated hybrid. An even number of electrons was relaxed without spin, and then tested for a lower magnetic state in r²SCAN, but not in the hybrids. \"HSE06, relaxed\" is no single point, but has each structure converged again in HSE06. At each charge DFT relaxed starting structures about the site. Where a first round of those gave a form of the wanted sort, with an even number of electrons, a learned potential proposed more. The lowest form of that sort was taken, which needn't be the lowest in the cell. Where hops were searched, it then settled, step by step, into any lower minimum that it reaches with its charge kept, either over less than 0.2 eV or, if that minimum is no hop away, by a way no higher than its lowest hop. The film wasn't annealed about it. At −1 it's the ion N³⁻ at the chosen O's site, or within 2.5 Å of it. At 0 that N has one hole, and at +1 it's bonded to a neighbouring O, wherever the two then lie. A lone N with two holes, or one that is bonded to several O, wasn't searched. A single hole counts as trapped if two atoms have at least 0.45 of its spin in r²SCAN, by Hirshfeld's moments. r²SCAN tends to spread a hole, and to distort the film too little about it. It may find none where a hybrid would, and the hybrids' single points may bind one too weakly. That, or a missed form, would make the correlation energy U too low. A formation energy has the Fermi level at the same method's conduction edge, counts N from ½N₂ and O from ½O₂ at rest, and has Kumagai and Oba's correction for a charge's images. A level (q/q′) is the Fermi level at which those charges' lowest forms tie. Unless they say otherwise, levels are counted from the same method's conduction edge in the perfect cell, with its atoms at rest, so a positive one is in the band. The valence edge is that cell's highest filled level, and a level under it means that the holes would rather be in the band. Two charges' forms may lie at different places, and what is calculated from both then includes the energy of that move. The edges are from a 2×2×2 mesh through Γ. Electrons that spread over more than a quarter of the atoms are the band's, and give no value. Atoms' charges and spins, lengths and harmonic wavenumbers are r²SCAN's, the last with all but the defect's own atoms held. A free energy adds the ideal gases, those atoms' modes and an O₂'s spin states, less the chosen O's three modes for each O of the film that those atoms include or replace, and no other change in the film's vibrations or edges. To see whether the glass itself had relaxed, each of r²SCAN's forms was undone and relaxed, which can miss a gain. A form one hop away wasn't, and may include one. It's the end of a hop that was recorded, and others may end lower. In, Ga and Zn count as bonded to O, F or N within 2.65, 2.35 and 2.5 Å, and to Cl within 0.35 more. Two anions are bonded within 2.1 Å, or 2.3 with Cl. A metal's count of O leaves out an added O₂. Its bond to O is broken or made if it passes that length by 0.15 Å on both sides. Coordinates are in Å from the middle of the defect's anions, or from the O that has most of a lone hole, as are a form's distances to the chosen site and to other forms. The film's change leaves out any atom that is added or taken out, with its bonds.", "film's_making": "The film is modelled by 8 cubic, periodic and stoichiometric cells of 168 atoms, with no surface and no hydrogen of their own. A learned potential cooled each from a melt, at 10 K/ps from 1,900 to 700 K, in a swollen box that it then released, which left it less dense, with wider voids. r²SCAN relaxed the cells to zero pressure, though a cube keeps a shear stress of about 1 GPa, and aged them: it put a vacancy (neutral, and +2) or a proton at each O, or a hydride beside each metal atom, relaxed, undid that and relaxed again, and kept any form that was over 0.04 eV lower with no O–O or metal–metal bond. A wider search can still find lower ones. A sputtered or ALD film isn't made so, and its structure may differ.", "known_errors": "At 30 sites of ten such defects in three compositions, r²SCAN's search was repeated with up to twice the starts and other random shakes. Of their 55 forms, 51 kept their energy within 0.05 eV. The other four differed by 0.3 to 0.5 eV (20 to 35% of r²SCAN's mean gap), two each way, so a search can miss a lower form. In cells four times as large, relaxed again in r²SCAN at the lower cutoff and with no new search, 55 formation energies moved by 0.13 eV, and 39 levels by 0.12 (root mean squares; both about 9% of that gap). Those of charged added O, of two holes and of two trapped electrons moved by up to 0.5. At the same structures, 16 r²SCAN levels differed in VASP by 0.04 eV, and 47 formation energies by 0.08 (root mean squares; 3 and 6% of that gap). From each method's conduction edge, 27 two-electron levels of added O, and of N, F or Cl in an O's place, lay on average 0.60 eV higher in r²SCAN than in the RPA with G₀W₀'s edge, and 0.42 higher in HSE06 (20 and 14% of G₀W₀'s gap). DD-PBE0's and HISS's differed from the RPA's by 2 and 4% of it (root mean squares).", "lab_check": "No energy or level of this defect in an amorphous film was compared with a measurement, so those and their trends with composition are unchecked. In crystals, the enthalpies of making Zn₃N₂, GaN and InN from their metals' oxides and N₂, with O₂ given off, were compared with measured ones, at 298 K and with r²SCAN's harmonic modes. HSE06's were 8% too low (0.39 eV for each N; a root mean square), which misses our bar of 0.2 eV, DD-PBE0's 8%, r²SCAN's 6% and HISS's 3%. HSE06's changes between metals were off by 22% of the measured changes, within our bar of 50%. In crystalline ZnO, the (0/−1) level's depth under the conduction edge was compared with a measured optical threshold. HSE06's was 45% too shallow (0.95 eV), which misses our bar of 0.3 eV, r²SCAN's 72%, DD-PBE0's 30% and HISS's 27%, though a threshold can overstate a level's depth. There HSE06 puts most of the neutral form's hole on N, as is observed. The level's change between oxides is unchecked. HSE06's gap of amorphous InGaZnO₄ is 21% under measured ones, and DD-PBE0's and HISS's are 8 to 9% over.", "cell": {"atoms": "In24 Ga24 Zn24 O96", "side_Å": 13.27, "film's_density_g/cm³": 5.53}, "site": "cell 6, site 156 (In3Zn), an O that was chosen at random, apart from its cell's others", "that_O_in_the_perfect_film": {"its_metals_(and_how_many_O_each_has)": "Zn at 1.98 Å (4 O), In at 2.15 Å (6 O), In at 2.40 Å (6 O), In at 2.40 Å (5 O)", "Bader_charge_e": -1.31, "electron's_potential_energy_over_the_mean_at_O_eV": 0.37, "atoms_within_3.5_Å_of_it_xyz": "O 0.00 0.00 0.00; Zn 1.08 -1.50 -0.71; In 0.81 1.73 -0.98; In -0.56 -1.66 1.63; In -2.16 0.90 0.51; O -1.22 2.44 -0.57; O -0.52 -2.73 -0.24; O 1.72 2.06 0.94; In 0.48 1.39 2.47; O -2.49 -0.98 1.29; O 1.60 -2.25 1.13; O 0.24 -0.51 3.15; O -1.41 2.20 2.04; O 2.80 0.93 -1.53"}, "cell's_gap_eV": {"r²SCAN": 1.4, "HSE06": 2.57, "DD-PBE0": 3.68, "HISS": 3.44, "HSE06, relaxed": 2.65}, "calculated_static_permittivity_in_the_correction": 11.0, "charges": [{"charge": "+1", "starting_structures": "33", "it_is": "N bonded to an O", "bonds": ["O–N at 1.493 Å"], "its_anions": [{"atom": "O", "its_metals_(and_how_many_O_each_has)": "Zn at 1.95 Å (4 O), In at 2.12 Å (5 O)", "Bader_charge_e": -0.87}, {"atom": "N", "its_metals_(and_how_many_O_each_has)": "Zn at 1.96 Å (3 O), Zn at 1.98 Å (3 O), In at 2.10 Å (4 O)", "Bader_charge_e": -0.87}], "from_the_chosen_site_Å": 3.45, "film's_change": {"furthest_move": "Zn by 1.40 Å", "move_over_0.5_Å": "1 Zn and 2 O", "bonds_broken": "2 Zn–O", "bonds_made": "1 Zn–O"}, "atoms_within_3.5_Å_xyz": "O 0.59 0.41 0.19; N -0.59 -0.41 -0.19; Zn -0.16 -1.31 -1.88; Zn 0.60 0.73 2.12; In -2.10 0.99 0.23; Zn -0.60 -2.17 0.72; In 0.78 2.02 -1.18; O -1.40 1.33 2.27; O 1.95 0.62 -2.28; O -0.95 2.94 -0.21; O 1.35 -2.74 0.77; O 0.73 -0.93 2.93; O -1.21 -2.97 -1.13; O 1.22 2.57 1.93", "its_own_atoms'_wavenumbers_cm⁻¹": [841, 652, 567, 481, 352, 243], "highest_filled_Kohn–Sham_level,_where_it's_over_the_valence_edge_and_lies_at_the_defect,_from_the_conduction_edge_eV": {"r²SCAN": -1.06, "HSE06": -2.11, "DD-PBE0": -3.19, "HISS": -2.95, "HSE06, relaxed": -2.1}, "formation_energy_eV": {"r²SCAN": 4.69, "HSE06": 4.65, "DD-PBE0": 5.09, "HISS": 4.94, "HSE06, relaxed": 4.68}, "of_which_the_images'_correction_in_r²SCAN_eV": 0.11, "to_add_for_a_free_energy_eV": {"against": "1 bar of N₂ and 0.2 bar of O₂", "100 °C": 0.0, "250 °C": 0.0, "400 °C": 0.0}}, {"charge": "0", "starting_structures": "8, of which 2 shared their charge with a band, or had no bond to hold it", "its_anions": [{"atom": "N", "its_metals_(and_how_many_O_each_has)": "Zn at 1.99 Å (3 O), In at 2.18 Å (5 O), In at 2.41 Å (5 O), In at 2.48 Å (4 O)", "Bader_charge_e": -1.17, "spin": 0.78}], "atoms_with_at_least_0.1_of_the_hole's_spin": [{"atom": "N", "its_metals_(and_how_many_O_each_has)": "Zn at 1.99 Å (3 O), In at 2.18 Å (5 O), In at 2.41 Å (5 O), In at 2.48 Å (4 O)", "Bader_charge_e": -1.17, "spin": 0.78, "is_the_defect's_own_atom": true}], "from_the_chosen_site_Å": 0.06, "film's_change": {"furthest_move": "O by 0.08 Å"}, "atoms_within_3.5_Å_xyz": "N 0.00 0.00 0.00; Zn 1.13 -1.50 -0.65; In 0.77 1.78 -0.99; In -0.58 -1.64 1.67; In -2.21 0.95 0.60; O -0.54 -2.71 -0.21; O 1.65 2.03 0.98; O -1.29 2.53 -0.49; In 0.42 1.44 2.56; O -2.52 -0.95 1.35; O 1.59 -2.28 1.19; O 0.22 -0.49 3.18; O 2.80 0.96 -1.50; O -1.46 2.25 2.11", "formation_energy_eV": {"r²SCAN": 4.55, "HSE06": 4.6, "DD-PBE0": 4.62, "HISS": 4.71, "HSE06, relaxed": 4.6}}, {"charge": "−1", "starting_structures": "22", "it_is": "a nitride ion", "its_anions": [{"atom": "N", "its_metals_(and_how_many_O_each_has)": "Zn at 1.99 Å (3 O), In at 2.16 Å (5 O), In at 2.24 Å (4 O), In at 2.33 Å (5 O), In at 2.50 Å (4 O)", "Bader_charge_e": -1.56}], "from_the_chosen_site_Å": 0.2, "film's_change": {"furthest_move": "Zn by 0.19 Å"}, "atoms_within_3.5_Å_xyz": "N 0.00 0.00 0.00; Zn 1.04 -1.48 -0.84; In 0.84 1.64 -1.13; In -2.09 0.78 0.29; In -0.57 -1.72 1.47; In 0.48 1.20 2.14; O 1.83 2.03 0.76; O -1.20 2.52 -0.74; O -0.49 -2.84 -0.40; O -2.54 -1.16 1.05; O 1.65 -2.35 0.97; O 0.16 -0.62 3.06; O -1.42 2.12 1.84; O 2.88 0.87 -1.73", "its_own_atoms'_wavenumbers_cm⁻¹": [584, 511, 318], "highest_filled_Kohn–Sham_level,_where_it's_over_the_valence_edge_and_lies_at_the_defect,_from_the_conduction_edge_eV": {"r²SCAN": -0.74, "HSE06": -1.6, "DD-PBE0": -2.65, "HISS": -2.34, "HSE06, relaxed": -1.64}, "formation_energy_eV": {"r²SCAN": 4.14, "HSE06": 3.94, "DD-PBE0": 3.54, "HISS": 3.91, "HSE06, relaxed": 3.9}, "of_which_the_images'_correction_in_r²SCAN_eV": 0.13, "to_add_for_a_free_energy_eV": {"against": "1 bar of N₂ and 0.2 bar of O₂", "100 °C": -0.05}}], "between_the_charges'_forms_in_r²SCAN_Å": {"+1 and 0": 3.4, "+1 and −1": 3.6, "0 and −1": 0.3}, "levels_from_the_conduction_edge_eV": {"(+1/−1)": {"r²SCAN": -0.27, "HSE06": -0.35, "DD-PBE0": -0.77, "HISS": -0.51, "HSE06, relaxed": -0.39}, "(+1/0)": {"r²SCAN": -0.14, "HSE06": -0.05, "DD-PBE0": -0.48, "HISS": -0.22, "HSE06, relaxed": -0.08}, "(0/−1)": {"r²SCAN": -0.41, "HSE06": -0.66, "DD-PBE0": -1.07, "HISS": -0.81, "HSE06, relaxed": -0.7}}, "those_levels_over_the_valence_edge_eV": {"(+1/−1)": {"r²SCAN": 1.12, "HSE06": 2.21, "DD-PBE0": 2.9, "HISS": 2.93, "HSE06, relaxed": 2.26}, "(+1/0)": {"r²SCAN": 1.25, "HSE06": 2.52, "DD-PBE0": 3.2, "HISS": 3.22, "HSE06, relaxed": 2.57}, "(0/−1)": {"r²SCAN": 0.99, "HSE06": 1.9, "DD-PBE0": 2.6, "HISS": 2.64, "HSE06, relaxed": 1.95}}, "correlation_energy_U,_the_second_electron's_level_less_the_first's_eV": {"r²SCAN": -0.26, "HSE06": -0.62, "DD-PBE0": -0.59, "HISS": -0.58, "HSE06, relaxed": -0.62}, "stablest_of_these_charges_at_the_conduction_edge,_before_any_hop": {"r²SCAN": "−1", "HSE06": "−1", "DD-PBE0": "−1", "HISS": "−1", "HSE06, relaxed": "−1"}, "those_methods_agree_on_it": true, "formation_energy_of_this_site's_bare_vacancy,_before_any_settling_elsewhere,_by_charge_eV": {"+2": {"r²SCAN": 2.17, "HSE06": 2.38, "DD-PBE0": 3.36, "HISS": 3.28, "HSE06, relaxed": 2.45}, "0": {"r²SCAN": 2.84, "HSE06": 2.49, "DD-PBE0": 2.53, "HISS": 2.68, "HSE06, relaxed": 2.49}}, "energy_of_filling_it_from_½N₂,_with_electrons_at_the_conduction_edge_eV": {"from charge 0 to −1": {"r²SCAN": 1.3, "HSE06": 1.45, "DD-PBE0": 1.01, "HISS": 1.23, "HSE06, relaxed": 1.41}, "from charge +2 to −1": {"r²SCAN": 1.98, "HSE06": 1.56, "DD-PBE0": 0.18, "HISS": 0.63, "HSE06, relaxed": 1.45}}, "note_on_the_runs": "A run of rough relaxations has up to four, with the time of all and the steps of the longest.", "run_times": ["rough r²SCAN relaxations of a search, in our DFT code, 32 runs (168 atoms): 85 to 2,028 s each on 4 vCPUs (AMD EPYC, Intel Xeon).", "relaxations with a learned potential, and not DFT, 2 runs (168 atoms): 5 to 7 s each on one shared H100.", "r²SCAN relaxation and single point, in our DFT code, 5 runs (168 atoms): 211 to 884 s each on 8 vCPUs (AMD EPYC, Intel Xeon).", "single points in HSE06, DD-PBE0, HISS, with the search for lower states, in our DFT code, 3 runs (168 atoms): 43 to 139 s each on one H100.", "HSE06 relaxation and single point, in our DFT code, 3 runs (168 atoms): 23 to 58 s each on one H100.", "r²SCAN force constants by finite differences, in our DFT code, 3 runs (168 atoms): 192 to 394 s each on 8 vCPUs (AMD EPYC).", "the molecule N₂ in each method, with its modes, in our DFT code (2 atoms): 175 s on 8 vCPUs (AMD EPYC).", "the molecule O₂ in each method, in our DFT code (2 atoms): 229 s on 8 vCPUs (AMD EPYC).", "rough r²SCAN relaxations of a search, in our DFT code (168 atoms): 55 s on 8 vCPUs (AMD EPYC).", "single points in HSE06, DD-PBE0, HISS, with the search for lower states, in our DFT code (168 atoms): 51 s on one H200.", "HSE06 relaxation and single point, in our DFT code (168 atoms): 20 s on one H200.", "single points in r²SCAN, HSE06, DD-PBE0, HISS, with the search for lower states, in our DFT code (168 atoms): 166 s on one H200.", "single points in HSE06, with the search for lower states, in our DFT code (168 atoms): 36 s on one H200."]}